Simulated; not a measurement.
{"property": "capture of carriers at a defect's level", "host": "monoclinic HfO₂", "formula": "HfO2", "space_group": "P2_1/c", "defect": "C on a site of O next to an interstitial Cu", "symbol": "C_O–Cu_i", "level": "(+1/0)", "lies_on": "site 2 of O's 2 kinds (3 Hf at a mean 2.08 Å in the crystal)", "method": "Every value is calculated by DFT, and not measured, in our plane-wave PAW DFT code. Each is under its method's name: the screened hybrid HSE06; DD-r²SCAN, which is r²SCAN with a share of 1/ε∞ = 0.22 of unscreened exact exchange; the middle-range hybrid HISS; or plain r²SCAN, whose gap is too narrow. The cell has 144 sites, on r²SCAN's lattice, with one mean-value k-point and smooth cutoffs centred on 510 eV (HSE06 and HISS) and 540 eV (DD-r²SCAN and r²SCAN). Each charge's start came from a search of many sites, shapes and spins in r²SCAN and HSE06, on an earlier build. HSE06 relaxed those starts. To find two states that a downhill path joins, one charge's structure is then given the other charge and relaxed. Each method relaxed both states at those spins, and followed each along the line through the minima, with closed shells kept unpolarised. Lower electronic states were searched for at both minima's structures, and not at the other points. The points take a looser SCF tolerance than the default, which moved a test's energy by under 0.2 meV. Where the carrier leaves its orbital on the defect, the difference of the two curves is extended as a straight line. Levels have Kumagai and Oba's correction (Phys. Rev. B 89, 195205), and count from that method's own band edges. The ions beyond the cell are added, as a second vibration that a point charge displaces, to the relaxation energies, Huang–Rhys factors, light, barriers and cross-sections. Cross-sections follow Alkauskas, Yan and Van de Walle (Phys. Rev. B 90, 075202), on each method's anharmonic curves. All take HSE06's electron–phonon coupling with the bands within 26 meV of the edge, uncorrected for the cell's charge, and a point charge's Sommerfeld factor at HSE06's harmonic mean mass. That analysis is by our own code. There is no spin–orbit coupling, dispersion term, vibrational entropy or narrowing of the gap by vibrations.", "lab_check": {"result": "This kind missed most of the marks that were set before it was compared with measurements. Only its levels passed. The figures are HSE06's, mostly for Si, Ge and GaN, and no gate oxide or silicon nitride was checked.", "levels": "Passed in HSE06 and DD-r²SCAN, and missed in the other two. 55 of 57 were found, and missed by 0.13 eV on average (10% of the gap), and by up to 0.67. DD-r²SCAN's missed by 0.13, HISS's by 0.18 and r²SCAN's by 0.28. Differences within a host missed by 0.14 eV, which is 90% of their mean size, though those over 0.2 eV had the right sign in 93% of pairs. The only three in oxides (Ga₂O₃ and ZnO) were all about 0.4 eV too shallow (34 to 71% of their depth). HSE06's gaps of GaN and AlN are 8% too narrow, and the other hybrids' 5 to 16% too wide. Oxides' gaps may be further off.", "relaxation_energies": "Missed. 20 were too large by 0.17 eV on average (53% of the measured mean), as an offset and not a factor, and the other hybrids' were larger still. In GaN about 0.07 eV of that comes from how the measured ones are defined. Changes within a host were good to 28%, and those over 0.1 eV had the right sign in 96% of pairs. Ten phonon energies were 37% too low, largely as they leave out the ions beyond the cell.", "light": "Missed. All 16 energies were too low, by 0.45 eV on average (17%; DD-r²SCAN's missed by 12% and HISS's by 11%) and by up to 1.3 in ZnO, though changes over 0.2 eV within a host all had the right sign. Ten widths in GaN were within 11% on average, but their order was unreliable.", "cross_sections": "Missed badly. 30 of 44 got a value. The 16 that release under three times their relaxation energy were off by a median factor of 10, and by up to 10⁵. The other 14 were off by a median factor of about 6,000, and by up to 10¹⁰ or more, nearly all too low, as were all 7 at attractive centres.", "barriers": "Missed. The cross-sections' own had a value for only 11, which missed by 0.02 eV on average, or as much as their size. Of the 16 classical barriers on the curves, 8 were under 0.1 eV, and the rest were 0.12 to 2.3 eV. So a high barrier or a small cross-section here doesn't show that the real capture is slow."}, "known_error": "A random sample, of 69 levels of 25 defects, was repeated in HSE06 in a cell about twice as large, at one k-point. In gaps over 2 eV the levels moved by 0.3% of the gap on average, the relaxation energies by 1.5% of their mean and the barriers by 5% of theirs. In narrower gaps those were 1.3%, 7% and 27%, the last mostly in a few cases. Cross-sections typically moved under twofold, but at worst by over 10⁵ (in Ge). By the later, fuller set of those repeats, about one in nine distances between the minima, and one in seven Huang–Rhys factors, moved by 10% or more. Searching 26 crossings in all coordinates changed their barriers by about 20% of their mean, and lowered 5 by over 0.1 eV. In a small cell, VASP's HSE06 repeated 172 sums of the two relaxation energies to 0.3% of their mean in the wider gaps, and to 0.5% in the narrower. In one more it ended in another electronic state, and was 55% higher. A barrier that rests on an extended curve is rough. Searching 61 defects again, with three times the random moves, found a lower state at 7 of their 183 stable charges (4%).", "definitions": "Q is the mass-weighted distance along the straight line from the higher charge's minimum (x = 0) to the lower's (x = 1). A charge's relaxation energy is its energy at the other's structure above its own minimum. Its phonon energy is from the cell's curvature along Q about that minimum, and its Huang–Rhys factor counts the phonons in its relaxation. A barrier on the curves is the least classical energy at which the two states meet, with the carrier at its band's edge. Tunnelling or a crossing off the line can make a real activation energy far lower, and a repulsive centre's field adds to it. Marcus's is (released − λ)²/4λ, for the mean relaxation energy λ, where the two are within twofold. A capture is inverted if it releases more than the final charge's relaxation energy. Light's energies are vertical ones, between the level and that band's edge. They're given where they lie in the gap and both charges keep the carrier on the defect, and don't show that it glows. A width is at half height, for a Gaussian. It takes one vibration along the line for all those in the cell, and so is narrower than they would give wherever soft and stiff ones both take part. A cross-section is for direct capture by many phonons alone, into one final structure, and is the coefficient over √(3kT/m), with the density-of-states mass. It leaves out capture through excited or hydrogen-like states, other vibrations, Auger capture and light, so a real one can be far larger. The carrier is taken to be in its band, though many oxides trap holes by themselves. A host's atom between the sites, with an empty site beside it, has sometimes just swung aside by about 1 Å, with its bonds whole. A small v is a vacancy.", "notes_with_values_in_HSE06_unless_they_name_another_method": ["In this host HSE06 traps a hole with no defect, about 0.11 eV from its band's edge. So a defect binds one only by as much as its level is deeper than that.", "Some of these results are doubtful; see the notes after them."], "band_gap_eV": {"HSE06": 5.72, "DD-r²SCAN": 6.58, "HISS": 6.58, "r²SCAN": 4.59}, "level_above_valence_band_eV": {"HSE06": 3.18, "DD-r²SCAN": 3.73, "HISS": 3.88, "r²SCAN": 2.46}, "distance_between_the_minima_u½Å": {"HSE06": 2.57, "DD-r²SCAN": 2.57, "HISS": 2.61, "r²SCAN": 2.53}, "longest_move_of_an_atom_Å": {"HSE06": 0.14, "DD-r²SCAN": 0.13, "HISS": 0.14, "r²SCAN": 0.15}, "part_of_each_relaxation_energy_from_ions_beyond_the_cell_eV": 0.28, "states": [{"charge": 1, "net_spin_μB": 2, "structure_in_HSE06": "One Cu lies between the sites, with 1 C at 1.90 Å, 4 O at 1.95 to 2.53 Å and 2 Hf at 2.53 to 2.55 Å. One C lies on a 3-fold site of O, with 1 Cu at 1.90 Å, 3 Hf at 2.16 to 2.24 Å and 5 O at 2.66 to 2.79 Å. Those two atoms are 1.90 Å apart.", "relaxation_energy_eV": {"HSE06": 0.91, "DD-r²SCAN": 0.95, "HISS": 0.97, "r²SCAN": 0.84}, "phonon_energy_meV": {"HSE06": 28, "DD-r²SCAN": 29, "HISS": 29, "r²SCAN": 27}, "Huang_Rhys_factor": {"HSE06": 26.0, "DD-r²SCAN": 26.0, "HISS": 27.0, "r²SCAN": 24.0}}, {"charge": 0, "net_spin_μB": 1, "structure_in_HSE06": "One Cu lies between the sites, with 1 C at 1.91 Å, 3 O at 1.97 to 1.98 Å and 2 Hf at 2.52 Å. One C lies on a 3-fold site of O, with 1 Cu at 1.91 Å, 3 Hf at 2.08 to 2.13 Å and 2 O at 2.70 Å. Those two atoms are 1.91 Å apart.", "relaxation_energy_eV": {"HSE06": 0.9, "DD-r²SCAN": 0.93, "HISS": 0.95, "r²SCAN": 0.83}, "phonon_energy_meV": {"HSE06": 28, "DD-r²SCAN": 29, "HISS": 29, "r²SCAN": 27}, "Huang_Rhys_factor": {"HSE06": 25.0, "DD-r²SCAN": 25.0, "HISS": 26.0, "r²SCAN": 23.0}}], "electron_capture": {"reaction": "C_O–Cu_i(+1) + e⁻ → C_O–Cu_i(0)", "centre": "attractive", "energy_released_eV": {"HSE06": 2.54, "DD-r²SCAN": 2.85, "HISS": 2.69, "r²SCAN": 2.13}, "barrier_rests_on_an_extended_curve_in": "HSE06, DD-r²SCAN, HISS and r²SCAN", "Marcus's_barrier_eV": {"HSE06": 0.74, "DD-r²SCAN": 0.98, "HISS": 0.78, "r²SCAN": 0.5}, "emitted_light_eV": {"HSE06": 1.64, "DD-r²SCAN": 1.93, "HISS": 1.74, "r²SCAN": 1.3}, "its_width_at_0_K_eV": {"HSE06": 0.47, "DD-r²SCAN": 0.48, "HISS": 0.48, "r²SCAN": 0.45}, "absorbed_light_that_frees_the_carrier_eV": {"HSE06": 3.45, "DD-r²SCAN": 3.8, "HISS": 3.66, "r²SCAN": 2.97}, "doubts_on_the_cross_section": "An attractive centre often captures much faster through its hydrogen-like states.", "direct_multiphonon_cross_section_at_300_K_cm²": {"HSE06": 2.6e-21, "DD-r²SCAN": 2.4e-23, "HISS": 1.6e-21, "r²SCAN": 4.2e-19}, "its_range_among_the_hybrids_in_decades": 2.0, "in_HSE06": {"coupling_eV_per_u½Å": 0.017, "coupling_taken_at": "C_O–Cu_i(0)", "Sommerfeld_factor_at_300_K": 10.0, "coefficient_at_300_K_cm³_per_s": 2.4e-14, "cross_section_cm²": {"150 K": 4.8e-22, "450 K": 2e-20}, "its_activation_energy_near_300_K_eV": 0.11}}, "hole_capture": {"reaction": "C_O–Cu_i(0) + h⁺ → C_O–Cu_i(+1)", "centre": "neutral", "energy_released_eV": {"HSE06": 3.18, "DD-r²SCAN": 3.73, "HISS": 3.88, "r²SCAN": 2.46}, "Marcus's_barrier_eV": {"HSE06": 1.43, "DD-r²SCAN": 2.08, "HISS": 2.22, "r²SCAN": 0.79}, "emitted_light_eV": {"HSE06": 2.27, "DD-r²SCAN": 2.78, "HISS": 2.91, "r²SCAN": 1.61}, "its_width_at_0_K_eV": {"HSE06": 0.48, "DD-r²SCAN": 0.49, "HISS": 0.49, "r²SCAN": 0.46}, "absorbed_light_that_frees_the_carrier_eV": {"HSE06": 4.08, "DD-r²SCAN": 4.65, "HISS": 4.83, "r²SCAN": 3.29}, "doubts_on_the_cross_section": "In HSE06 the capture releases over three times its relaxation energy, where one vibration gives far too little, and other routes usually take over.", "direct_multiphonon_cross_section_at_300_K_cm²": {"HSE06": "under 1e-24", "DD-r²SCAN": "under 1e-24", "HISS": "under 1e-24", "r²SCAN": 3e-23}, "in_HSE06": {"coupling_eV_per_u½Å": 0.0035, "coupling_taken_at": "C_O–Cu_i(+1)", "Sommerfeld_factor_at_300_K": 1.0}}, "agreement_between_methods": {"the_level_lies": {"in the gap's upper half": "HSE06, DD-r²SCAN, HISS and r²SCAN"}, "the_lower_barrier_on_the_curves_is": {"the electron's": "HSE06, DD-r²SCAN, HISS and r²SCAN"}, "the_electron's_capture_is": {"inverted": "HSE06, DD-r²SCAN, HISS and r²SCAN"}, "the_hole's_capture_is": {"inverted": "HSE06, DD-r²SCAN, HISS and r²SCAN"}, "range_of_λ_among_the_hybrids_as_percent_of_its_mean": 6}, "atoms_in_HSE06": {"orbital_that_takes_the_carrier": "By Löwdin's projections at x = 0.5 and one k-point, which can make like atoms differ, it has 53% on C1 (mostly p), 10% on Hf3 (mostly d), 8% on Hf1 (mostly d) and 6% on Hf2 (mostly d), and 1% on the half of the atoms that is furthest from the defect.", "bonds_and_near_distances_that_change_most_Å_from_+1_to_0": ["Hf3–C1 2.241 → 2.128", "O11–Hf1 2.207 → 2.300", "Hf3–O9 2.272 → 2.352", "Hf1–C1 2.159 → 2.082", "Hf2–C1 2.197 → 2.121", "O10–Hf3 2.158 → 2.230"], "columns": "atom | place at x = 0, in Å from the defect's middle | move to x = 1, in Å | moments at x = 0 and 1, in μB | Bader charges likewise", "nearest_atoms": ["C1 | -0.04 0.39 -0.87 | -0.01 -0.01 -0.05 | 0.71 0.15 | -1.35 -1.69", "Cu1 | 0.04 -0.39 0.87 | -0.10 -0.07 -0.06 | 0.54 0.48 | 0.84 0.81", "O1 | -0.04 -1.31 2.58 | -0.01 -0.01 0.00 | 0.03 0.03 | -1.35 -1.35", "O2 | -0.60 1.25 1.72 | 0.00 -0.03 -0.02 | 0.11 0.10 | -1.32 -1.32", "O3 | 0.46 -2.15 0.02 | -0.01 -0.03 -0.01 | 0.11 0.10 | -1.32 -1.33", "Hf1 | -1.39 1.96 -0.26 | 0.06 -0.06 -0.02 | 0.08 0.03 | 2.66 2.59", "Hf2 | 1.85 -0.74 -0.87 | -0.06 0.07 -0.01 | 0.06 0.01 | 2.62 2.57", "Hf3 | -0.80 -0.27 -2.87 | 0.01 0.01 0.07 | 0.12 0.03 | 2.70 2.63", "O4 | 2.30 0.75 0.68 | 0.04 0.03 0.01 | 0.02 0.00 | -1.40 -1.41", "Hf4 | -1.93 -0.25 2.48 | 0.00 0.01 0.00 | 0.00 0.00 | 2.72 2.71", "O5 | -2.45 0.87 -1.89 | -0.07 0.01 -0.02 | 0.02 0.00 | -1.41 -1.42", "O6 | 0.94 -1.39 -2.66 | 0.02 0.01 -0.03 | 0.01 0.00 | -1.36 -1.36", "O7 | -2.38 -1.72 0.96 | 0.00 -0.01 0.00 | 0.00 0.00 | -1.41 -1.41", "O8 | 0.40 2.98 0.04 | -0.01 0.09 0.05 | 0.04 0.00 | -1.35 -1.36", "O9 | -1.99 0.77 -4.50 | -0.02 0.02 -0.01 | 0.00 0.00 | -1.41 -1.41", "O10 | -1.50 -1.75 -4.29 | -0.01 -0.01 -0.01 | 0.01 0.00 | -1.41 -1.41", "O11 | -2.41 3.49 0.96 | -0.01 0.01 0.00 | 0.00 0.00 | -1.41 -1.41"]}, "curves_in_HSE06": {"columns": "x | Q in u½Å | the cell's energy in eV above its own minimum, of C_O–Cu_i(+1) | of C_O–Cu_i(0). Brackets mark a point that the curve leaves out, as one charge's electrons are changing their state there or before it, and a dash one that wasn't obtained.", "points": ["-2.08 | -5.34 | 2.597 | –", "-1.52 | -3.90 | 1.397 | –", "-0.99 | -2.54 | 0.597 | (2.139)", "-0.47 | -1.22 | 0.138 | 1.290", "0.00 | 0.00 | 0.000 | 0.614", "0.25 | 0.64 | 0.039 | 0.349", "0.50 | 1.29 | 0.156 | 0.157", "0.75 | 1.93 | 0.352 | 0.040", "1.00 | 2.57 | 0.627 | 0.000", "1.47 | 3.78 | 1.365 | 0.145", "1.96 | 5.03 | 2.426 | 0.607", "2.44 | 6.29 | 3.798 | 1.408", "2.95 | 7.58 | 5.524 | 2.609"]}, "host_crystal": {"primitive_cell_Å": ["5.1136 0.0000 -0.0068", "0.0000 5.1816 0.0000", "-0.8647 0.0000 5.2237"], "supercell_matrix": [[-1, 2, -1], [1, 2, 1], [2, -1, -1]], "nearest_image_Å": 12.4, "means_over_directions_in_r²SCAN": {"optical_permittivity": 4.55, "static_permittivity": 17.6, "mean_longitudinal_optical_phonon_meV": 83}, "masses_of_one_band_and_valley_in_HSE06": {"electron": {"density_of_states": 1.6, "harmonic_mean": 1.3}, "hole": {"density_of_states": 3.1, "harmonic_mean": 2.7}}}, "notes_on_the_results": {"notes_with_values_in_HSE06_unless_they_name_another_method": ["C_O–Cu_i(+1) is never the lowest charge (a negative U), by at least 0.23 eV: +2 and 0 are equal at 2.53 eV from the valence band's edge, though their lowest states and its own aren't all on one kind of site.", "This C_O–Cu_i(0) lies 0.88 eV above the lowest that was found at that charge, which lies on site 1 of O's 2 kinds (4 Hf at a mean 2.20 Å in the crystal). The level between the two charges' lowest states, which needs a change of site, is at 2.30 eV from the valence band's edge."]}, "run_times": ["HSE06 relaxation and search for lower electronic states in our DFT code, 4 runs (145 atoms): 36 to 53 s each on one H100.", "HSE06 in our DFT code: both charges' relaxations, the points of both curves, and the searches for lower electronic states (145 atoms): 318 s on one H100.", "HSE06 relaxation of the perfect supercell, and band edges in the primitive cell, in our DFT code (144 atoms): 19 s on one H200.", "HSE06 electron–phonon couplings with the band edges in our DFT code (145 atoms): 217 s on one H100.", "DD-r²SCAN in our DFT code: both charges' relaxations, the points of both curves, and the searches for lower electronic states (145 atoms): 450 s on one H100.", "DD-r²SCAN relaxation of the perfect supercell, and band edges in the primitive cell, in our DFT code (144 atoms): 17 s on one H200.", "HISS in our DFT code: both charges' relaxations, the points of both curves, and the searches for lower electronic states (145 atoms): 424 s on one H100.", "HISS relaxation of the perfect supercell, and band edges in the primitive cell, in our DFT code (144 atoms): 49 s on one H200.", "r²SCAN in our DFT code: both charges' relaxations, the points of both curves, and the searches for lower electronic states (145 atoms): 1,779 s on 32 vCPUs (AMD EPYC 9755).", "r²SCAN relaxation of the perfect supercell, and band edges in the primitive cell, in our DFT code (144 atoms): 20 s on 32 vCPUs (AMD EPYC)."]}